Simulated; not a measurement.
{"material": "amorphous Al₈₅Mg₉Hf₆ oxide", "family": "amorphous high-κ oxides", "design": {"base": "Al", "second": "Hf", "second_percent": 6, "third": "Mg", "third_percent": 9, "fourth": null, "fourth_percent": 0, "nitrogen": 0}, "nominal_atomic_percent": {"Al": 34.21, "Hf": 2.41, "Mg": 3.62, "O": 59.76}, "method": "One cell of this glass, which learned potentials quenched from the melt and DFT then relaxed. One cell's values scatter about the glass's. Springs kept the hot anions from pairing. So fast a quench leaves more disorder than a real glass has, and the composition may really crystallise or unmix. VASP then calculated the cells in r²SCAN+rVV10 at one k-point, without spin. A cell counts as relaxed if no force is over 0.15 eV/Å. A learned potential proposes how the ions follow a strain or a field, and directions in which it slides are pinned. That can leave one cell's modulus a fifth too high. The moduli are Voigt's averages, an upper bound. Neighbours are counted within 1.32 times the cation's usual distance to its three nearest anions, and their means are over the cations. The mean bond length averages each kind of bond's median. The formation energy is from the elements' crystals and molecules, whose runs had their own cutoff and k-meshes, with no correction. The electrons' responses are plain r²SCAN's. The spectrum is of independent electrons on a finer mesh, with the empty bands raised by HSE06's shift. Tauc's line is fitted where α is 30,000 to 200,000 per cm, and no gap is given where it ends well below the cells' lowest transitions. The index is at 633 nm, from ε∞ in a finite field, with that spectrum's dispersion.", "check_against_measurements": {"summary": "Against measurements on dense films and bulk glasses of oxides and oxynitrides, this method's mean error, and its root-mean-square error in a change, were: density 1% low and 5% (45 cases); Young's modulus 18% low and 21% (29 cases); index 1% high and 3% (34 cases); dielectric constant κ 3% low and 37% (76 cases); Tauc gap 13% low and 23% (31 cases, and 1 with no value). Over amorphous materials of all sorts, they were 1% high and 2% for 50 bond lengths, and 1% high and 13% for 53 coordination numbers. No formation energy or thermal conductivity was compared.", "properties": {"density": {"bar": "met", "least_change_taken_as_resolved": "12%"}, "Young's modulus": {"bar": "missed, with an error in a change of 21% (23% among films), against a bar of 11% and 64% for predicting no change", "least_change_taken_as_resolved": "26%"}, "refractive index": {"bar": "missed, with an error in a change of 4.1% among films, against a bar of 3.5% and 19% for predicting no change", "least_change_taken_as_resolved": "7%"}, "dielectric constant κ": {"bar": "missed, with an error in a change of 37% (45% among films), against a bar of 15% and 90% for predicting no change", "least_change_taken_as_resolved": "57%"}, "Tauc gap": {"bar": "missed, with an error in a change of 23%, against a bar of 9% and 39% for predicting no change", "least_change_taken_as_resolved": "26%"}, "mean bond length": {"bar": "missed, with an error in a change of 2.7% among films, against a bar of 2% and 22% for predicting no change", "least_change_taken_as_resolved": "4%"}, "mean coordination number": {"bar": "missed, with an error in a change of 13% (15% among films), against a bar of 10% and 69% for predicting no change", "least_change_taken_as_resolved": "17%"}}}, "atoms_in_the_cell": {"Al": 34, "Hf": 2, "Mg": 4, "O": 59}, "density_g_per_cm3": 3.486, "youngs_modulus_gpa": 145.874, "mean_coordination": 4.575, "mean_bond_length_angstrom": 1.84, "formation_energy_ev_per_atom": -3.224, "bulk_modulus_gpa": 108.684, "shear_modulus_gpa": 57.147, "failures": [], "structure_from_the_learned_potential": {"cubic_cell_side_angstrom": 10.336, "positions_angstrom": {"Al": [[7.958, 7.92, 2.721], [5.649, 3.902, 9.606], [1.542, 9.702, 4.537], [2.571, 7.44, 9.456], [9.48, 5.161, 2.03], [6.508, 0.866, 3.604], [0.763, 0.476, 2.038], [6.974, 8.651, 7.817], [7.705, 3.212, 7.522], [9.114, 4.57, 9.798], [6.639, 5.831, 6.403], [6.692, 1.252, 0.628], [9.011, 2.026, 1.563], [4.863, 2.211, 6.277], [2.932, 2.563, 8.17], [3.756, 5.064, 7.234], [1.107, 4.952, 8.299], [4.272, 4.762, 4.475], [4.493, 9.447, 9.652], [1.548, 3.144, 0.528], [1.816, 0.133, 9.764], [3.722, 10.191, 2.245], [6.86, 8.624, 4.958], [9.463, 7.042, 7.62], [10.124, 7.221, 4.596], [6.638, 5.272, 3.238], [9.62, 1.325, 4.66], [9.06, 4.362, 4.949], [4.661, 2.838, 1.926], [5.538, 6.591, 9.336], [7.485, 9.003, 10.286], [9.159, 0.711, 8.78], [2.436, 4.699, 2.596], [7.225, 0.976, 6.333]], "Hf": [[0.023, 7.694, 0.68], [3.454, 7.622, 4.53]], "Mg": [[0.999, 9.316, 7.199], [1.381, 4.025, 5.33], [4.381, 9.863, 6.464], [4.674, 6.974, 1.676]], "O": [[7.322, 1.654, 2.204], [8.267, 7.639, 4.49], [7.866, 1.446, 4.784], [5.333, 9.366, 8.093], [3.429, 10.292, 0.498], [9.67, 6.932, 2.66], [3.105, 3.536, 1.383], [4.219, 3.749, 8.544], [2.779, 3.799, 4.058], [7.692, 7.107, 7.087], [6.893, 7.627, 9.413], [2.147, 0.25, 3.095], [2.272, 1.938, 9.631], [5.384, 4.004, 3.048], [7.446, 4.03, 9.038], [10.319, 7.777, 9.005], [1.34, 8.028, 4.001], [3.578, 1.363, 7.092], [4.068, 8.578, 2.787], [8.377, 1.298, 10.298], [2.008, 3.836, 7.227], [0.597, 4.048, 9.696], [0.001, 7.819, 6.336], [8.828, 3.712, 1.066], [5.925, 5.743, 4.796], [0.83, 9.654, 0.757], [4.835, 1.193, 2.643], [4.304, 7.669, 10.05], [8.166, 9.598, 8.764], [3.314, 5.949, 5.675], [6.046, 9.99, 0.275], [2.603, 9.112, 8.772], [2.513, 6.063, 8.342], [0.823, 4.564, 2.045], [9.195, 6.025, 0.418], [6.896, 9.457, 3.409], [7.348, 9.59, 6.345], [4.59, 3.866, 5.99], [6.618, 6.776, 2.319], [0.481, 0.33, 8.568], [9.677, 0.864, 2.95], [9.727, 5.317, 8.031], [1.852, 6.985, 0.623], [8.532, 8.755, 1.259], [6.29, 2.181, 7.309], [0.32, 0.161, 5.44], [5.542, 2.54, 0.363], [8.659, 1.724, 7.407], [3.591, 6.0, 3.062], [10.091, 2.958, 5.019], [0.489, 1.932, 1.148], [5.36, 5.932, 7.681], [5.196, 8.261, 5.414], [2.727, 9.214, 5.728], [5.392, 5.352, 0.18], [8.291, 4.696, 3.403], [0.036, 5.508, 5.038], [5.515, 0.914, 5.255], [7.788, 4.413, 6.234]]}}, "structure_relaxed_by_dft": {"cubic_cell_side_angstrom": 10.332, "positions_angstrom": {"Al": [[7.958, 7.917, 2.715], [5.634, 3.896, 9.605], [1.541, 9.704, 4.543], [2.566, 7.435, 9.453], [9.474, 5.155, 2.025], [6.503, 0.861, 3.596], [0.761, 0.473, 2.041], [6.971, 8.651, 7.811], [7.703, 3.218, 7.522], [9.101, 4.566, 9.793], [6.629, 5.834, 6.398], [6.689, 1.251, 0.625], [9.005, 2.023, 1.561], [4.853, 2.21, 6.268], [2.916, 2.561, 8.172], [3.748, 5.058, 7.233], [1.096, 4.958, 8.294], [4.271, 4.763, 4.477], [4.49, 9.447, 9.648], [1.533, 3.157, 0.544], [1.817, 0.142, 9.763], [3.716, 10.182, 2.245], [6.864, 8.619, 4.959], [9.459, 7.042, 7.617], [10.127, 7.219, 4.597], [6.631, 5.265, 3.227], [9.609, 1.323, 4.66], [9.05, 4.36, 4.949], [4.656, 2.834, 1.924], [5.536, 6.586, 9.334], [7.493, 8.996, 10.281], [9.159, 0.707, 8.774], [2.435, 4.702, 2.589], [7.22, 0.985, 6.327]], "Hf": [[0.041, 7.681, 0.69], [3.458, 7.62, 4.528]], "Mg": [[1.016, 9.305, 7.203], [1.374, 4.02, 5.325], [4.377, 9.862, 6.467], [4.669, 6.971, 1.666]], "O": [[7.317, 1.654, 2.201], [8.284, 7.652, 4.484], [7.856, 1.452, 4.776], [5.337, 9.375, 8.091], [3.426, 10.286, 0.5], [9.68, 6.921, 2.655], [3.103, 3.53, 1.383], [4.205, 3.746, 8.545], [2.774, 3.807, 4.054], [7.687, 7.111, 7.074], [6.888, 7.624, 9.406], [2.148, 0.249, 3.098], [2.264, 1.941, 9.637], [5.38, 3.996, 3.047], [7.431, 4.031, 9.042], [0.017, 7.749, 9.003], [1.341, 8.03, 3.998], [3.569, 1.365, 7.091], [4.071, 8.571, 2.786], [8.371, 1.292, 10.289], [2.004, 3.841, 7.223], [0.588, 4.044, 9.685], [0.004, 7.818, 6.334], [8.824, 3.708, 1.062], [5.921, 5.742, 4.786], [0.833, 9.647, 0.758], [4.83, 1.189, 2.64], [4.305, 7.669, 10.038], [8.182, 9.579, 8.758], [3.317, 5.953, 5.675], [6.051, 9.983, 0.272], [2.61, 9.111, 8.772], [2.512, 6.059, 8.337], [0.824, 4.543, 2.027], [9.188, 6.023, 0.416], [6.898, 9.449, 3.407], [7.346, 9.595, 6.342], [4.588, 3.869, 5.99], [6.619, 6.771, 2.314], [0.486, 0.324, 8.563], [9.669, 0.859, 2.952], [9.705, 5.314, 8.026], [1.878, 6.971, 0.642], [8.544, 8.752, 1.259], [6.285, 2.188, 7.299], [0.317, 0.165, 5.444], [5.536, 2.536, 0.365], [8.652, 1.726, 7.405], [3.596, 5.996, 3.063], [10.083, 2.957, 5.01], [0.484, 1.924, 1.145], [5.356, 5.928, 7.679], [5.199, 8.26, 5.421], [2.728, 9.21, 5.729], [5.382, 5.348, 0.185], [8.288, 4.699, 3.4], [0.035, 5.504, 5.036], [5.509, 0.915, 5.247], [7.774, 4.413, 6.226]]}}, "run_times": ["melt and quench on the learned potential PET-MAD-S 1.6 (with VASP's single points, to correct its pressure), 6 runs (99 to 100 atoms): 5,921 to 9,956 s each on 4 vCPUs (AMD EPYC).", "r²SCAN+rVV10 relaxation in VASP, 6 runs (99 to 100 atoms): 208 to 399 s each on 16 vCPUs (AMD EPYC, Intel Xeon).", "r²SCAN response to a field in VASP, 4 runs (99 to 100 atoms): 483 to 1,005 s each on 16 vCPUs (AMD EPYC, Intel Xeon).", "r²SCAN+rVV10 force constants in VASP, 4 runs (99 to 100 atoms): 478 to 886 s each on 16 vCPUs (AMD EPYC).", "r²SCAN+rVV10 elastic constants in VASP, 6 runs (99 to 100 atoms): 649 to 1,385 s each on 16 vCPUs (AMD EPYC).", "HSE06 levels in VASP, 4 runs (99 to 100 atoms): 119 to 130 s each on 16 vCPUs (AMD EPYC).", "r²SCAN optical spectrum in VASP, 4 runs (99 to 100 atoms): 450 to 722 s each on 16 vCPUs (AMD EPYC)."]}